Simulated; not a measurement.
{"formula": "Mg4ZnSn", "space_group": "R-3m", "property": "orbital make-up of the electronic states", "method": {"name": "r²SCAN, with Löwdin's projections of the states", "program": "our DFT code", "known_error": "In our tests on 61 crystals, our DFT code and VASP agreed within 0.05 eV on a centre and 1 point on a share nine times in ten, but another choice of orbitals often changes a share by 10 to 60% of itself, and typically moves a centre by 0.1 eV, or by 0.3 for an early metal's d and 0.7 for a metal's p."}, "notes": ["Our DFT code projects the states on free atoms' orbitals, made orthogonal by Löwdin's method, and our own script averages over energy, so counts and shares are approximate.", "A shell's centre is the mean energy of the middle 80% of its filled states, over all its element's atoms, and its marks are the means around their 10% and 90% points. Its count includes its share of the bonds, so a formally empty shell has one too.", "In our tests against measurement (in arXiv:1505.05245 and arXiv:2007.11150), r²SCAN put the d states of Zn and Cd 1.6 to 3.2 eV too high.", "Energies are from the Fermi level, and states are counted down to −17 eV. A shell may have gaps between its marks, so its centre is a mean and needn't be a level. Weight in a distant band can pull a mark far out, and the centre too.", "Densities of states are of both spins, and are converged to about 5%, except beside narrow peaks and in dips. Those at the Fermi level are averaged over about 0.1 eV, so beside a steep edge they take in its tail.", "These states are calculated without spin–orbit coupling, which would split Sn 5p."], "caution": "Some of these results are doubtful; see the notes after them.", "structure": {"cell": {"a": 4.662, "c": 22.971}, "sites": [["Mg", "6c", 0, 0, 0.1201], ["Mg", "6c", 0, 0, 0.3709], ["Zn", "3a", 0, 0, 0], ["Sn", "3b", 0, 0, 0.5]], "relaxed_in": "r²SCAN", "starting_structure": "a calculated one from the Alexandria database"}, "values": {"filled_shells": {"Zn 3d": {"electrons_per_atom": 10.0, "centre_eV": -7.34, "lower_mark_eV": -7.4, "upper_mark_eV": -7.3}, "Sn 5s": {"electrons_per_atom": 1.8, "centre_eV": -7.48, "lower_mark_eV": -8.5, "upper_mark_eV": -3.3}, "Sn 5p": {"electrons_per_atom": 4.5, "centre_eV": -2.18, "lower_mark_eV": -3.9, "upper_mark_eV": -0.5}}, "states_at_the_fermi_level_per_eV_per_atom": 0.37, "mean_states_per_eV_per_atom_in_ranges_from_the_fermi_level": {"−1.5 to 0 eV": 0.46, "−0.3 to 0 eV": 0.43, "0 to 0.3 eV": 0.35, "0 to 1.5 eV": 0.24}, "shares_at_the_fermi_level_percent": {"Sn 5p": 23, "Sn 5s": 1, "the rest": 76}, "states_at_the_fermi_level_per_eV_per_atom_of_its_element": {"Zn 3d": 0.002, "Sn 5s": 0.023, "Sn 5p": 0.52}}, "ground_state": {"method": "r²SCAN", "program": "our DFT code", "energy_above_hull_meV_per_atom": 95, "magnetic_order": "none"}, "notes_on_the_results": {"notes": ["Within 1.5 eV of the Fermi level the density of states, per eV and atom and averaged over about 0.1 eV, is highest (0.54) at −1.15 eV. Within 1.5 eV of the Fermi level it is lowest (0.15) at +1.05 eV.", "The rest of the states lies in shells that aren't named, such as most elements' outer s, or in no orbital, as between the atoms. At the Fermi level it is so large that the named shells are a poor description. Most metals' empty p shells aren't projected on, so their neighbours' counts and shares take in part of that weight."]}, "run_times": {"this_property": ["Our DFT code, r²SCAN single point with density of states (6 atoms, 9×9×9 k-mesh, 17×17×17 k-mesh for the density of states): 14 s on 16 vCPUs (AMD EPYC)."]}}